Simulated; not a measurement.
{"formula": "Na2PaBr6", "space_group": "P-31c", "property": "relaxed structure and formation energy", "method": {"name": "r²SCAN+rVV10", "program": "dft", "known_error": "On compounds of Pa to Cm in our tests, with or without rVV10, it missed over 50 measured formation enthalpies by 0.07 to 0.08 eV per atom and 147 volumes by 2.2% on average. Its competing phases and elements may have used any of our builds. Put on one zero, their energies agreed within 0.13 meV per atom in nine of ten, but about one magnetic run in fifty ended in another state."}, "notes": ["A learned potential took the relaxation's first steps, and DFT finished it. No distortion of lower symmetry was looked for, except any that an order of spins or orbitals brings, so the crystal may be unstable against one.", "The values with spin–orbit coupling rest on a further run, with no atom moved and the spins started along c. All the others leave it out. With Pa to Cm we haven't tested the coupling's effect on the formation energy against measurement, and it can differ much between functionals and between programs.", "The hull is built from a list of measured and predicted phases of these elements, in the same method. Most of those were relaxed by a learned potential and then loosely by DFT, which in a few left the potential's cell as it was.", "In our tests the cohesive energies of Th to Cm missed by up to 1 eV per atom.", "A label such as Na1 counts that element's sites, in the structure's order.", "The formation energy is relative to bcc Na, tetragonal Pa and solid Br₂.", "Few compounds of Pa have been made, so a missing competing phase is likelier than usual.", "A partly filled 5f shell has several states in r²SCAN, and a calculation can end in one that is up to 0.1 eV per atom above the lowest, with another gap and another ranking of the magnetic orders.", "The moments on protactinium are the spins alone, without the orbital moment, which opposes the spin and is usually as large or larger. The real moments on protactinium, and their order, may be quite different, or they may vanish.", "Protactinium has no stable isotope, so this crystal is radioactive.", "With spin–orbit coupling a gap in r²SCAN+rVV10 is usually too narrow, so it needn't be nearer the real one than the gap without.", "r²SCAN+rVV10 can choose the wrong magnetic order, or give one to a crystal that really has none."], "caution": "Some of these results are doubtful; see the notes after them.", "structure": {"cell": {"a": 7.276, "c": 12.608}, "sites": [["Na", "2a", 0, 0, 0.25], ["Na", "2c", "1/3", "2/3", 0.25], ["Pa", "2d", "2/3", "1/3", 0.25], ["Br", "12i", 0.0153, 0.3477, 0.6238]], "relaxed_in": "r²SCAN+rVV10", "before_relaxation": {"source": "a guess, made by putting other elements into another crystal's structure, and relaxing or resizing it with learned potentials", "space_group": "P-31c", "cell": {"a": 7.269, "c": 13.551}, "sites": [["Na", "2a", 0, 0, 0.25], ["Na", "2c", "1/3", "2/3", 0.25], ["Pa", "2d", "2/3", "1/3", 0.25], ["Br", "12i", 0.016, 0.3486, 0.6314]]}}, "values": {"formation_energy_eV_per_atom": -1.748, "energy_above_hull_meV_per_atom": 0, "cohesive_energy_eV_per_atom": 3.75, "band_gap_eV": 1.29, "gap_is_direct": true, "least_direct_gap_eV": 1.29, "density_g_per_cm3": 4.35, "volume_Å3_per_atom": 32.11, "magnetic_order": "ferromagnetic", "kind_of_order_is_decided_in_this_method": false, "net_moment_μB_per_formula_unit": 1.0, "formation_energy_with_spin_orbit_eV_per_atom": -1.744, "band_gap_with_spin_orbit_eV": 1.05, "dimensions_of_bonding": 2, "is_polar": false, "nearest_neighbours_Å": {"Pa–Br": 2.81, "Na–Br": 2.94}, "neighbours": {"Na1": "6 Br at 2.94 Å [NaBr₆ octahedron, angles 84 to 94°]", "Na2": "6 Br at 2.95 Å [NaBr₆ octahedron, angles 84 to 94°]", "Pa": "6 Br at 2.81 Å [PaBr₆ octahedron]", "Br": "1 Pa at 2.81 Å and 2 Na at 2.94 and 2.95 Å"}, "lowest_mixture_of_other_formulas": [{"formula": "PaBr4", "space_group": "I4_1/a", "share_of_atoms": 0.556, "formation_energy_eV_per_atom": -1.688, "structure_is_by_analogy": true}, {"formula": "NaBr", "space_group": "Fm-3m", "share_of_atoms": 0.444, "formation_energy_eV_per_atom": -1.8, "structure_is_from": "the Materials Project"}], "energy_above_that_mixture_meV_per_atom": -10}, "notes_on_the_results": {"notes": ["Through its 6 Br, each Na shares edges with 3 Na and 3 Pa. Through its 6 Br, Pa shares edges with 6 Na.", "The strongest bonds, judged by their lengths, form layers, and the shortest contact between those is Br–Br at 3.90 Å.", "The PaBr₄ in the mixture lies 4 meV per atom below a measured form, which is in space group I4_1/amd (COD 1527192).", "Another structure of this formula, one built by analogy in space group P-3m1, lies 10 meV per atom above the crystal.", "The magnetic order is undecided, since the lowest states are too close to rank with confidence. The spins lie 7.3 Å or more apart and hardly couple, so they would be paramagnetic at all but the lowest temperatures.", "The band gap is direct, at L. Both edges of the gap belong to the majority spin. The valence bands are as high at Γ, to within 0.01 eV. r²SCAN puts the filled 5f levels of protactinium too high and the empty ones too low, so the real gap may be much wider than r²SCAN's, as it was by 1.5 to 2 eV in our tests of three dioxides."]}, "run_times": {"relaxation_and_ground_state": ["The learned potential PET-MAD, first guess at the structure, which DFT may not use (18 atoms): 11 s on 4 vCPUs (AMD EPYC).", "r²SCAN+rVV10 single point, 13 runs (spin-polarised): from 6 s (18 atoms, 32 k-points) to 35 s (36 atoms, 24 k-points, light settings) on 16 vCPUs, summing to 3.0 min.", "r²SCAN+rVV10 single point (18 atoms, 32 k-points, light settings): 22 s on 4 vCPUs (Intel Xeon).", "r²SCAN+rVV10 relaxation, 5 runs (18 atoms, spin-polarised): from 8 s (75 k-points, 2 steps) to 18 s (32 k-points, 7 steps) on 16 vCPUs, summing to 70 s.", "r²SCAN+rVV10 single point with band energies, 3 runs (18 atoms, spin-polarised): from 9 s (12 k-points, bands at 9 k-points) to 15 s (75 k-points, bands at 25 k-points) on 16 vCPUs (AMD EPYC), summing to 36 s.", "r²SCAN+rVV10+SOC single point with band energies, 2 runs (18 atoms, 12 k-points): 16 s (bands at 9 k-points) and 17 s (with a search for the band edges over many further k-points) on 16 vCPUs (AMD EPYC).", "Together these used 86 vCPU-minutes."]}}